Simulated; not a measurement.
{"formula": "TiNbAs", "space_group": "Pnma", "property": "optical response and colour of a metal", "method": {"name": "r²SCAN", "program": "dft", "known_error": "In our tests on 21 metals, its reflectance near 633 nm missed the measured one by 4 percentage points in the median, but by 19 to 28 in copper, TiN and AuAl₂, and in an earlier test by 38 in VN."}, "notes": ["The spectrum is that of independent particles, without local fields or spin–orbit coupling. The free electrons' damping isn't calculated, but taken as 0.1 eV. The transitions between bands are smeared by 0.1 eV, and their lifetimes, which would smooth peaks and dips, are left out.", "A reflectance is a flat surface's at normal incidence, and the colour is that of its mirror reflection in daylight. They and ε are means over polarisations. The film is free-standing and has that mean ε, and the sunlight is AM1.5G. The sphere is far smaller than the wavelength, and a value for a range is a mean over photon energy.", "The lowest plasmon is taken as the first energy at which ε₁ rises through zero with an ε₂ under 2, or under 5 if that zero is sharp. The strongest peak of energy loss can lie far higher. Over 8 eV ε₁ often grazes zero, so the plasmon can be many eV wide, and another zero could have counted. Its energy hasn't been tested against measurement."], "structure": {"cell": {"a": 6.764, "b": 3.517, "c": 8.413}, "sites": [["Ti", "4c", 0.0476, 0.25, 0.1685], ["Nb", "4c", 0.139, 0.25, 0.5616], ["As", "4c", 0.2443, 0.25, 0.8579]], "relaxed_in": "r²SCAN", "starting_structure": "a calculated one from the Open Quantum Materials Database"}, "values": {"unscreened_plasma_energy_of_free_electrons_eV": 3.1, "least_unscreened_plasma_energy_over_polarisations_eV": 2.75, "polarisation_of_plasmon_and_onset": "along a", "lowest_plasmon_eV": 20.28, "interband_onset_eV": null, "reflectance_percent": {"450 nm": 50, "550 nm": 54, "633 nm": 57, "650 nm": 57}, "permittivity_at_633_nm": {"ε1": 1.4, "ε2": 26}, "interband_ε2": {"0.5 eV": 63, "0.75 eV": 44, "1 eV": 35, "1.25 eV": 28, "1.5 eV": 29, "2 eV": 25, "3 eV": 16, "5 eV": 9.7}, "colour_CIELAB": {"L*": 79, "a*": 0, "b*": 4, "C*": 4}, "sunlight_absorbed_by_an_opaque_piece_percent": 43, "daylight_through_a_10_nm_film_percent": 20, "width_of_hyperbolic_range_eV": 0.0, "absorption_of_a_small_sphere_in_water_um2_per_um3": {"400 to 700 nm": 13, "700 to 1350 nm": 4.5}, "mean_interband_ε2_from_800_to_2500_nm": 37}, "ground_state": {"method": "r²SCAN", "program": "dft", "energy_above_hull_meV_per_atom": 0, "magnetic_order": "none"}, "notes_on_the_results": {"notes": ["The free electrons' plasma energy is 3.10 eV (3.3 along a, 2.8 along b and 3.2 along c). The plasmon is given for light polarised along a, where the crystal conducts best. That polarisation's ε₁ first rises through zero at 1.23 eV, but with an ε₂ of 27 that is too damped to count as a plasmon. The lowest zero that is sharp, or has little loss, is the plasmon at 20.28 eV.", "For light polarised along a, the ε₂ of the transitions between bands is already over 1 at 0.3 eV, the lowest energy that is looked at, so no onset is given. A clear window, in which it stays under 1 just above the plasmon, is looked for only where the plasmon lies under 5 eV.", "At 633 nm, depending on the polarisation, it reflects 57% along a, 58% along b and 55% along c, a contrast of 3 points.", "The absorption of a small sphere of it in water has no strong, clear peak between 0.5 and 5 eV, but rises to 48 μm² per μm³ by 5 eV. The sphere's plasmon needs ε₁ near −3.5 and a small ε₂.", "From 3.52 eV to 4.50 eV, ε₁ is negative for one polarisation and positive for another, and that is the widest of several such stretches. But to count as hyperbolic it has to be larger in size than ε₂ in both, and no such range is 0.05 eV wide. Within that stretch it comes nearest at 3.97 eV, where ε is −1.6 + 10i along a, 0.73 + 12i along b and 1.6 + 10i along c."]}, "run_times": {"this_property": ["r²SCAN single point with independent-particle optics (12 atoms, 300 k-points, 150-point k-mesh for the optics, 182 bands, k·p interpolation between the k-points): 2.6 min on 4 vCPUs (AMD EPYC)."]}}